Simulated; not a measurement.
{"formula": "AcBi3S6", "space_group": "P2_1/m", "property": "point defect", "of": {"defect": "Ac on Bi's site", "site": ["Bi", "2e", 0.814, 0.25, 0.5206]}, "method": {"name": "DD-RSH-CAM supercell at one k-point, with the atoms held where r²SCAN+rVV10 left them after a search in PBEsol, and corrected for its size", "program": "VASP 6.6.1, with our DFT code for the band gap and the permittivities, and pydefect 0.10.1 for the correction", "known_error": "This sort of defect wasn't checked systematically, but donors' levels deeper than 0.1 eV were 0.4 eV from measured ones on average, and anion vacancies' 0.2 eV."}, "notes": ["Charges from +2 to −2 were calculated, in a supercell of 60 atoms whose images lie 11.6 Å apart. There, at one mean-value k-point, away from Γ, VASP relaxed 18 defect structures with PBEsol, and then, with r²SCAN+rVV10, the best at each charge that the defect held. A relaxation stops, often at its first step in the second functional, once it is predicted to gain under 4 meV more in the first or 8 meV in the second, and that gain is counted. One that runs out of steps may have up to 50 meV left. The size correction (after Kumagai and Oba) uses a static permittivity of 22 to 51 by axis. Of three sites it is on the one that is lowest at a charge of 0, by 0.26 and 0.43 eV in PBEsol. Its other charges were started only there, and on another site its levels may differ.", "An electron that might trap itself beside it wasn't sought. This Ac has no valence electron left to give once the defect's charge is 0, so at +2 the further holes are on the host's atoms. Only the nearest neighbours are listed, so longer bonds may be left out.", "The remaining notes are on the crystal's structure and ground state.", "Without spin–orbit coupling, the gap in r²SCAN+rVV10 of a compound of Pb, Bi or Po can be far wider than the real one, as it is in PbTe and Bi₂Te₃.", "With spin–orbit coupling a gap in r²SCAN+rVV10 is usually too narrow, so it needn't be nearer the real one than the gap without."], "caution": "Some of these results are doubtful; see the notes after them.", "structure": {"cell": {"a": 11.604, "b": 4.088, "c": 11.766, "beta": 107.63}, "sites": [["Bi", "2e", 0.0551, 0.25, 0.1645], ["Bi", "2e", 0.3445, 0.25, 0.9042], ["Bi", "2e", 0.814, 0.25, 0.5206], ["Ac", "2e", 0.4545, 0.25, 0.3059], ["S", "2e", 0.0256, 0.25, 0.3835], ["S", "2e", 0.0996, 0.25, 0.9259], ["S", "2e", 0.3816, 0.25, 0.5353], ["S", "2e", 0.5745, 0.25, 0.8969], ["S", "2e", 0.6994, 0.25, 0.2486], ["S", "2e", 0.7572, 0.25, 0.7247]], "relaxed_in": "r²SCAN+rVV10", "starting_structure": "a calculated one from the Open Quantum Materials Database"}, "values": {"host_band_gap_eV": 2.1, "stable_charges": [2, 0], "further_charges_may_be_stable": true, "transition_levels": [{"charges": "+2/0", "above_valence_band_eV": 0.23, "below_conduction_band_eV": 1.86}]}, "ground_state": {"method": "r²SCAN+rVV10", "program": "our DFT code", "energy_above_hull_meV_per_atom": 0, "magnetic_order": "none"}, "notes_on_the_results": {"notes": ["VASP then ran DD-RSH-CAM on two of the defect's structures and on the perfect cell, with the atoms held. Those are the states that were stable in r²SCAN or might become so, and the hybrid hasn't tested any other charge. The valence-band top is the perfect cell's highest level, moved by r²SCAN's step from its k-point to the true top, and the gap of 2.1 eV is DD-RSH-CAM's by our DFT code. These values leave out spin–orbit coupling, which narrows the ground state's gap by 0.62 eV. DD-RSH-CAM's share of exact exchange falls from 100% at short range to 11% at long range, which is the inverse of the crystal's electronic permittivity, and is half way between at 0.4 Å.", "As the Fermi level rises through the gap, the defect's charge goes from +2 to 0. (+2/0) lies 0.23 eV above the valence-band top and 1.86 eV below the conduction-band bottom. It takes more than one electron at once, and there the charge +1 lies at most 0.23 eV higher (which is what a free hole adds to the charge of 0), so the size of any negative U isn't known. No negative state was found to be stable in the gap.", "Counting from the valence-band top, the study from r²SCAN+rVV10's energies, in HSE06's gap of 2.0 eV, has (+2/0) at 0.03 eV. That puts (+2/0) 2.01 eV below HSE06's conduction-band bottom.", "At a charge of 0, it has 7 S at 2.97 to 3.10 Å, where Bi had 6 S at 2.68 to 3.07 Å, and lies 0.3 Å off the site. At a charge of +2, it has 7 S at 2.90 to 3.13 Å, where Bi had 6 S at 2.68 to 3.07 Å, and lies 0.7 Å off the site, and 2 S atoms have moved 0.7 to 0.8 Å off their sites, and two S have formed a bond of 2.11 Å.", "That near the valence-band top, and at so high a charge, (+2/0) may not lie in the gap at all, given the error of the correction for the cell's size."]}, "run_times": {"this_property": ["Our DFT code, r²SCAN DFPT permittivity and Born charges with their ground state, 2 runs (20 atoms): 13 min (36 k-points, 144-point k-mesh for the field's response in a reduced basis) and 20 min (120 k-points, 384-point k-mesh for the field's response in a reduced basis) on 16 vCPUs (Intel Xeon).", "Our DFT code, RPA@r²SCAN dielectric matrix at one q-point with its ground state (20 atoms, 2 k-points, 2,219 empty bands, 100 eV screening cutoff): 94 s on 16 vCPUs (AMD EPYC).", "Our DFT code, DD-RSH-CAM single point (20 atoms, 15 k-points): 3.0 min on 16 vCPUs (Intel Xeon).", "Our DFT code, DD-RSH-CAM's screened stand-in single point with band energies (20 atoms, 15 k-points, bands at 3 k-points): 3.7 min on 32 vCPUs (Intel Xeon).", "Our DFT code, r²SCAN single point, 2 runs (20 atoms): 63 s (18 k-points) and 72 s (84 k-points) on 4 vCPUs (Intel Xeon).", "Our DFT code, r²SCAN single point with band energies, 3 runs (20 atoms, 18 k-points): from 47 s (bands at 35 k-points) to 75 s (bands at 67 k-points) on 4 vCPUs (Intel Xeon), summing to 3.2 min.", "Our DFT code, r²SCAN single point with band energies (20 atoms, 48 k-points, bands at 4 k-points): 26 s on 16 vCPUs (Intel Xeon).", "Our DFT code, HSE06 single point with band energies (20 atoms, 15 k-points, bands at 3 k-points): 1.9 min on 32 vCPUs (Intel Xeon).", "Our DFT code, r²SCAN DFPT Γ-point phonons, permittivity and Born charges with their ground state (20 atoms, 36 k-points, 144-point k-mesh for the field's response in a reduced basis): 36 min on 16 vCPUs (Intel Xeon).", "pydefect, finite-size charge corrections, 20 runs: 2 to 4 s each on 4 vCPUs (AMD EPYC), summing to 52 s.", "Its runs, timed or not, include those on the perfect crystal, and the semilocal search for the defect's structures."]}}